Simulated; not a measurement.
{"formula": "ZnGa8Al6", "space_group": "P-3", "property": "relaxed structure and formation energy", "method": {"name": "r²SCAN", "program": "dft", "known_error": "On alloys and other crystals with few anions or none in our tests, it missed measured formation enthalpies by 0.05 eV per atom and volumes by 1.5% on average. Its competing phases and elements may have used any of our builds. Put on one zero, their energies agreed within 0.13 meV per atom in nine of ten, but about one magnetic run in fifty ended in another state."}, "notes": ["A learned potential took the relaxation's first steps, and DFT finished it. No distortion of lower symmetry was looked for, except any that an order of spins or orbitals brings, so the crystal may be unstable against one.", "The hull is built from a list of measured and predicted phases of these elements, in the same method. Most of those were relaxed by a learned potential and then loosely by DFT, which in a few left the potential's cell as it was.", "The states at the Fermi level are averaged over about 0.1 eV.", "A label such as Ga1 counts that element's sites, in the structure's order.", "The formation energy is relative to hcp Zn, α-Ga and fcc Al.", "Our list of phases has no other structure of this formula, so none was compared."], "structure": {"cell": {"a": 7.002, "c": 6.37}, "sites": [["Zn", "1a", 0, 0, 0], ["Ga", "2d", "1/3", "2/3", 0.0946], ["Ga", "6g", 0.0253, 0.3454, 0.3965], ["Al", "6g", 0.047, 0.3611, 0.8261]], "relaxed_in": "r²SCAN", "before_relaxation": {"source": "a calculated one from the Alexandria database", "space_group": "P-3", "cell": {"a": 7.158, "c": 6.325}, "sites": [["Zn", "1a", 0, 0, 0], ["Ga", "2d", "1/3", "2/3", 0.1141], ["Ga", "6g", 0.0289, 0.3415, 0.3879], ["Al", "6g", 0.0531, 0.367, 0.8361]]}}, "values": {"formation_energy_eV_per_atom": 0.126, "energy_above_hull_meV_per_atom": 126, "cohesive_energy_eV_per_atom": 2.92, "band_gap_eV": 0.0, "states_at_fermi_level_per_eV_per_atom": 0.3, "unenhanced_sommerfeld_coefficient_mJ_per_K2_per_mol_of_atoms": 0.7, "density_g_per_cm3": 4.82, "volume_Å3_per_atom": 18.03, "magnetic_order": "none", "dimensions_of_bonding": 3, "is_polar": false, "nearest_neighbours_Å": {"Ga–Al": 2.62, "Zn–Al": 2.63}, "neighbours": {"Zn": "6 Al at 2.63 Å", "Ga1": "6 Al (3 at 2.62 and 3 at 2.69 Å) and 3 Ga at 2.93 Å", "Ga2": "4 Al (1 at 2.66, 2 at 2.74 and 1 at 2.85 Å) and 4 Ga (2 at 2.68, 1 at 2.71 and 1 at 2.93 Å)", "Al": "6 Ga at 2.62 to 2.85 Å, 1 Zn at 2.63 Å and 3 Al (1 at 3.23 and 2 at 3.25 Å)"}, "shortest_distances_of_other_pairs_Å": {"Zn–Ga": 3.44}, "lowest_mixture_of_other_formulas": [{"formula": "Ga", "share_of_atoms": 0.533}, {"formula": "Al", "share_of_atoms": 0.4}, {"formula": "Zn", "share_of_atoms": 0.067}], "energy_above_that_mixture_meV_per_atom": 126}, "notes_on_the_results": {"notes": ["No moments survive from a start with parallel spins."]}, "run_times": {"relaxation_and_ground_state": ["The learned potential PET-MAD, first guess at the structure, which DFT may not use (15 atoms): 16 s on 4 vCPUs (Intel Xeon).", "r²SCAN single point, 2 runs (15 atoms): 12 s (150 k-points, light settings) and 14 s (4×4×4 k-mesh, spin-polarised) on 4 vCPUs (AMD EPYC).", "r²SCAN single point, 2 runs (15 atoms): 9 s (150 k-points, spin-polarised, light settings) and 11 s (392 k-points) on 16 vCPUs (AMD EPYC).", "r²SCAN relaxation, 2 runs (15 atoms): 11 s (150 k-points, 8 steps) and 15 s (392 k-points, 5 steps) on 16 vCPUs (AMD EPYC).", "r²SCAN single point with band energies (15 atoms, 180 k-points, bands at 175 k-points): 14 s on 16 vCPUs (AMD EPYC).", "Together these used 19 vCPU-minutes."]}}